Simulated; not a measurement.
{"formula": "Ba5Ga2Se8", "space_group": "Cmce", "property": "spin–orbit splittings at the band edges", "method": {"name": "r²SCAN with spin–orbit coupling", "program": "dft", "known_error": "In our tests on 11 semiconductors with no atom heavier than tellurium, r²SCAN's split-off energies were typically 5% under the measured ones (in Carrier and Wei, arXiv:cond-mat/0403409), while its gaps are usually too narrow, and its spin splittings have had only one test against measurement (Sakano et al., arXiv:1205.3005)."}, "notes": ["The bands, and so the gap, were made self-consistent with spin–orbit coupling, with no atom moved.", "The crystal has an inversion, which with time reversal keeps every level twofold, so no band's spins are split.", "The remaining notes are on the crystal's structure and ground state.", "The gap in r²SCAN+rVV10 is typically 20 to 30% too narrow, by our tests."], "structure": {"cell": {"a": 23.483, "b": 12.485, "c": 12.229}, "sites": [["Ba", "8e", 0.25, 0.2451, 0.25], ["Ba", "16g", 0.0968, 0.1575, 0.5049], ["Ba", "16g", 0.1, 0.0032, 0.8445], ["Ga", "8d", 0.2499, 0, 0], ["Ga", "8f", 0, 0.1864, 0.2299], ["Se", "8f", 0, 0.0229, 0.348], ["Se", "8f", 0, 0.1465, 0.0308], ["Se", "16g", 0.0928, 0.2448, 0.7575], ["Se", "16g", 0.1866, 0.0006, 0.6521], ["Se", "16g", 0.1873, 0.1517, 0.0016]], "relaxed_in": "r²SCAN+rVV10", "starting_structure": "a calculated one from the Materials Project"}, "values": {"r²SCAN_gap_without_the_coupling_eV": 2.4, "r²SCAN_gap_with_the_coupling_eV": 2.29, "valence_top_at": "Γ", "conduction_bottom_at": "Γ", "valence_spin_splitting_meV": 0, "valence_spin_splitting_coefficient_α_eV_Å": 0, "conduction_spin_splitting_meV": 0, "conduction_spin_splitting_coefficient_α_eV_Å": 0}, "ground_state": {"method": "r²SCAN+rVV10", "program": "dft", "energy_above_hull_meV_per_atom": 0, "magnetic_order": "none"}, "notes_on_the_results": {"notes": ["Without the coupling, neither edge is a threefold level that lies clear of the other bands, so no split-off energy is given."]}, "run_times": {"this_property": ["r²SCAN single point, 2 runs (60 atoms): 17 s (6 k-points) and 36 s (3×3×3 k-mesh) on 16 vCPUs (AMD EPYC).", "r²SCAN single point with band energies, 2 runs (60 atoms, 6 k-points): 22 s (bands at 4 k-points) and 81 s (bands at 24 k-points) on 16 vCPUs (AMD EPYC).", "r²SCAN+SOC single point with band energies (60 atoms, 6 k-points, with a search for the band edges over many further k-points): 3.2 min on 16 vCPUs (AMD EPYC).", "Together these used 92 vCPU-minutes."]}}